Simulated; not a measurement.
{"formula": "YFe2Br8", "space_group": "Cm", "property": "relaxed structure and formation energy", "method": {"name": "r²SCAN+U+rVV10 (U = 2.5 eV on Fe)", "program": "dft", "known_error": "On oxides and halides with a U in our tests, it missed measured formation enthalpies by 0.03 eV per atom and volumes by 2% on average. Its competing phases and elements may have used any of our builds. Put on one zero, their energies agreed within 0.13 meV per atom in nine of ten, but about one magnetic run in fifty ended in another state."}, "notes": ["A learned potential took the relaxation's first steps, and DFT finished it. No distortion of lower symmetry was looked for, except any that an order of spins or orbitals brings, so the crystal may be unstable against one.", "The hull is built from a list of measured and predicted phases of these elements, in the same method. Most of those were relaxed by a learned potential and then loosely by DFT, which in a few left the potential's cell as it was.", "The energies of the metals with a U, and of O₂, F₂ and Cl₂, each have a shift that is fitted to measured formation enthalpies.", "A label such as Fe1 counts that element's sites, in the structure's order.", "Our list of phases has no other structure of this formula, so none was compared.", "Its gap is called direct or indirect in the zone of the magnetic cell, which is twice as large as the crystal's primitive cell and folds its bands.", "In our tests on five chlorides and bromides, the gap in r²SCAN with a U was up to 1.5 eV too narrow.", "r²SCAN+U+rVV10 can choose the wrong magnetic order, or give one to a crystal that really has none.", "With a U, an order of the d orbitals can distort a crystal far more than it really does."], "caution": "Some of these results are doubtful; see the notes after them.", "structure": {"cell": {"a": 13.752, "b": 7.873, "c": 6.467, "beta": 92.94}, "sites": [["Y", "2a", 0, 0, 0], ["Fe", "2a", 0.1755, 0, 0.6439], ["Fe", "2a", 0.815, 0, 0.3948], ["Br", "2a", 0.1654, 0, 0.2591], ["Br", "2a", 0.3377, 0, 0.77], ["Br", "2a", 0.6564, 0, 0.2707], ["Br", "2a", 0.8158, 0, 0.7635], ["Br", "4b", 0.0747, 0.2464, 0.76], ["Br", "4b", 0.4039, 0.2649, 0.2635]], "relaxed_in": "r²SCAN+U+rVV10 (U = 2.5 eV on Fe)", "before_relaxation": {"source": "a calculated one from the Alexandria database", "space_group": "C2/m", "cell": {"a": 12.761, "b": 10.325, "c": 6.565, "beta": 94.31}, "sites": [["Y", "2a", 0, 0, 0], ["Fe", "4i", 0.1941, 0, 0.6438], ["Br", "4i", 0.1855, 0, 0.2729], ["Br", "4i", 0.3667, 0, 0.7695], ["Br", "8j", 0.0975, 0.186, 0.7657]]}}, "values": {"formation_energy_eV_per_atom": -1.154, "energy_above_hull_meV_per_atom": 88, "band_gap_eV": 1.19, "gap_is_direct": true, "least_direct_gap_eV": 1.19, "density_g_per_cm3": 3.99, "volume_Å3_per_atom": 31.79, "magnetic_order": "antiferromagnetic", "kind_of_order_is_decided_in_this_method": true, "net_moment_μB_per_formula_unit": 0.0, "dimensions_of_bonding": 1, "is_polar": true, "nearest_neighbours_Å": {"Fe–Br": 2.28, "Y–Br": 2.72}, "neighbours": {"Y": "6 Br at 2.72 to 2.89 Å [YBr₆ octahedron, angles 80 to 94°]", "Fe1": "4 Br (1 at 2.34, 1 at 2.49 and 2 at 2.52 Å) [FeBr₄ tetrahedron, angles 101 to 115°]", "Fe2": "4 Br (1 at 2.28, 1 at 2.38 and 2 at 2.40 Å) [FeBr₄ tetrahedron, angles 101 to 112°]", "Br1, Br4, Br5 and Br6": "1 Fe at 2.38 to 2.52 Å and 1 Y at 2.72 to 2.89 Å", "Br2 and Br3": "1 Fe at 2.28 to 2.34 Å"}, "shortest_distances_of_other_pairs_Å": {"Y–Fe": 3.42}, "lowest_mixture_of_other_formulas": [{"formula": "FeBr3", "space_group": "R-3", "share_of_atoms": 0.364, "formation_energy_eV_per_atom": -0.658, "structure_is_from": "the Materials Project"}, {"formula": "YBr3", "space_group": "C2/m", "share_of_atoms": 0.364, "formation_energy_eV_per_atom": -2.13, "structure_is_from": "the Materials Project"}, {"formula": "FeBr2", "space_group": "P-3m1", "share_of_atoms": 0.273, "formation_energy_eV_per_atom": -0.838, "structure_is_from": "the Materials Project"}], "energy_above_that_mixture_meV_per_atom": 88}, "notes_on_the_results": {"notes": ["The crystal's relaxation began in space group C2/m with 11 atoms in the primitive cell, and didn't keep that symmetry.", "Through its 6 Br, Y shares edges with 2 Fe, and corners with 2 Fe. Through its 4 Br, each Fe shares an edge with 1 Y, and a corner with 1 Y.", "The strongest bonds, judged by their lengths, form chains, and the shortest contact between those is Br–Br at 3.83 Å.", "The formation energy is relative to hcp Y (ferromagnetic in r²SCAN+rVV10, unlike the real metal; the moments lower that metal by about 40 meV per Y atom), Fe's fitted energy and solid Br₂.", "Occupations of the d shells' natural orbitals, out of 1 for each spin, with U = 2.5 eV on Fe: Fe1, majority 1.00 × 3, 0.99 × 2 and minority 0.96, 0.12, 0.10, 0.09, 0.04; Fe2, majority 1.00 × 5 and minority 0.29, 0.28, 0.25, 0.14, 0.10.", "The electrons with a U may settle in several states, and this is the lowest that a search found in this cell. The orbitals with a U have less symmetry than the starting structure, and the atoms were free to follow."]}, "run_times": {"relaxation_and_ground_state": ["The learned potential PET-OMat, first guess at the structure, which DFT may not use (11 atoms): 7 s on 4 vCPUs (AMD EPYC).", "r²SCAN+U+rVV10 single point, 11 runs: from 11 s (22 atoms, 8 k-points, spin-polarised, light settings) to 31 s (11 atoms, 30 k-points, spin-polarised) on 4 vCPUs, summing to 3.8 min.", "r²SCAN+U+rVV10 single point, 11 runs (spin-polarised, light settings): from 9 s (22 atoms, 15 k-points) to 34 s (22 atoms, 24 k-points) on 16 vCPUs, summing to 3.3 min.", "r²SCAN+U+rVV10 search for the lowest filling of the orbitals, 3 runs (spin-polarised, light settings): from 32 s (22 atoms, 4 k-points) to 2.5 min (11 atoms, 9 k-points) on 4 vCPUs (AMD EPYC), summing to 4.3 min.", "r²SCAN+U+rVV10 single point (11 atoms, 24 k-points, spin-polarised): 86 s on 4 vCPUs (AMD EPYC).", "r²SCAN+U+rVV10 single point, 5 runs (spin-polarised, light settings): from 32 s (11 atoms, 64 k-points) to 2.1 min (22 atoms, 32 k-points) on 16 vCPUs, summing to 6.1 min.", "r²SCAN+U+rVV10 relaxation, 5 runs (spin-polarised): from 7 s (11 atoms, 30 k-points, 2 steps) to 95 s (22 atoms, 60 k-points, 5 steps) on 16 vCPUs, summing to 4.2 min.", "r²SCAN+U+rVV10 single point with band energies, 2 runs (22 atoms, 60 k-points, spin-polarised): 37 s (bands at 17 k-points) and 54 s (bands at 43 k-points) on 16 vCPUs.", "Together these used 4.7 vCPU-hours."]}}